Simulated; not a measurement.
{"series": "A molecule breaks one of a surface atom's bonds (the etchant: H₂O; the surface: Ge(100)-(2×1), with one OH and one H on each dimer, and every OH on the same side of the row; the site: 2; the bond: to *Ge (a back bond); the atom's end groups: (OH); the atom's bonds to the solid: 3)", "what_changes": "the proton's relay", "about": "These values are gathered from the members' own records, and the series may have further members that aren't given here. A pair of members is compared in the methods that have both. The methods disagree on it if two put it in opposite orders, each by more than any stated margin, and it's otherwise too close to tell if one is within that margin. Signs are counted likewise. A percentage is null where the mean size is within the margin. Agreement between methods doesn't show that they're right.", "quantities": [{"quantity": "the barrier from the lowest earlier minimum on the surface to the saddle, in eV", "methods_and_checks": ["Plane-wave PAW DFT on slabs in VASP 6.6.1, with no zero-point terms. A learned potential proposed the structures, r²SCAN+rVV10 converged them, and any other method is a single point on those. Where 17 saddles from the same search were set against experiments, mostly for small molecules on silicon and metals, r²SCAN+rVV10's energy from the gas was off by 0.38 eV on average (70% of their mean size), and too low in 16. Against seven measured activation energies of eliminations from silanes, halodisilanes and germanes in the gas, r²SCAN+rVV10 with zero-point terms was off by 0.18 eV on average (8%), and missed our mark on the changes between like reactions (0.28 eV off, or about 100% of their mean size). On those molecules ωB97M-V (7%) and CCSD(T) (5%) met our marks. The highest step of one atom's removal didn't predict the measured activation energies of eight whole etches of Si and SiO₂, and missed our mark. Three of those, all by halogens or their atoms, had a stage for which no path to a stable product was found, and the other five were off by 0.8 eV on average (about 80%). These checks, and any counts of repeated searches, are from calculations in our DFT code, another code. The quickest 26 of 28 steps that were searched afresh in both codes had the same sort of outcome, though in one a search found only a part of the path. Their r²SCAN+rVV10 barriers and other energies differed by a mean 0.018 eV (under 2%), and by at most 0.05 eV but for two reaction energies (0.13 and 0.28 eV), whose searches probably found different products. The other 2 weren't compared. RPBE has no dispersion term, so can put a state that dispersion binds, as it does a large adsorbed molecule, far too high. The methods' agreement is therefore also counted without it. A value “on a cluster” is a hybrid's on the slab, corrected to the named method on a cluster that is cut from it, and so isn't independent of that hybrid's."], "members": [{"member": "H₂O", "r²SCAN+rVV10": 1.92, "HSE06-D3(BJ)": 2.17, "rev-vdW-DF2": 1.86, "RPBE": 2.05, "ωB97M-V on a cluster": 2.23}, {"member": "none", "r²SCAN+rVV10": 1.63, "HSE06-D3(BJ)": 1.82, "rev-vdW-DF2": 1.6, "RPBE": 1.76, "ωB97M-V on a cluster": 1.83}], "agreement": {"margin": 0.03, "all methods but RPBE and ωB97M-V on a cluster": {"on_each_member's_sign": {"agree": 2, "disagree": 0}, "on_each_pair's_order": {"agree": 1, "disagree": 0}}, "all methods": {"on_each_member's_sign": {"agree": 2, "disagree": 0}, "on_each_pair's_order": {"agree": 1, "disagree": 0}}, "HSE06-D3(BJ) against r²SCAN+rVV10": {"on_each_member's_sign": {"agree": 2, "disagree": 0}, "on_each_pair's_order": {"agree": 1, "disagree": 0}, "mean_difference": 0.22, "mean_absolute_difference_as_percent_of_the_mean_size": 12.4, "mean_absolute_difference_in_changes_between_members_as_percent_of_their_mean_size": 20.7}, "rev-vdW-DF2 against r²SCAN+rVV10": {"on_each_member's_sign": {"agree": 2, "disagree": 0}, "on_each_pair's_order": {"agree": 1, "disagree": 0}, "mean_difference": -0.045, "mean_absolute_difference_as_percent_of_the_mean_size": 2.5, "mean_absolute_difference_in_changes_between_members_as_percent_of_their_mean_size": 10.3}, "RPBE against r²SCAN+rVV10": {"on_each_member's_sign": {"agree": 2, "disagree": 0}, "on_each_pair's_order": {"agree": 1, "disagree": 0}, "mean_difference": 0.13, "mean_absolute_difference_as_percent_of_the_mean_size": 7.3, "mean_absolute_difference_in_changes_between_members_as_percent_of_their_mean_size": 0.0}, "ωB97M-V on a cluster against r²SCAN+rVV10": {"on_each_member's_sign": {"agree": 2, "disagree": 0}, "on_each_pair's_order": {"agree": 1, "disagree": 0}, "mean_difference": 0.255, "mean_absolute_difference_as_percent_of_the_mean_size": 14.4, "mean_absolute_difference_in_changes_between_members_as_percent_of_their_mean_size": 37.9}}}, {"quantity": "the largest rise on the whole way from the reactants to the products, any desorption included, in eV", "methods_and_checks": ["Plane-wave PAW DFT on slabs in VASP 6.6.1, with no zero-point terms. A learned potential proposed the structures, r²SCAN+rVV10 converged them, and any other method is a single point on those. Where 17 saddles from the same search were set against experiments, mostly for small molecules on silicon and metals, r²SCAN+rVV10's energy from the gas was off by 0.38 eV on average (70% of their mean size), and too low in 16. Against seven measured activation energies of eliminations from silanes, halodisilanes and germanes in the gas, r²SCAN+rVV10 with zero-point terms was off by 0.18 eV on average (8%), and missed our mark on the changes between like reactions (0.28 eV off, or about 100% of their mean size). On those molecules ωB97M-V (7%) and CCSD(T) (5%) met our marks. The highest step of one atom's removal didn't predict the measured activation energies of eight whole etches of Si and SiO₂, and missed our mark. Three of those, all by halogens or their atoms, had a stage for which no path to a stable product was found, and the other five were off by 0.8 eV on average (about 80%). These checks, and any counts of repeated searches, are from calculations in our DFT code, another code. The quickest 26 of 28 steps that were searched afresh in both codes had the same sort of outcome, though in one a search found only a part of the path. Their r²SCAN+rVV10 barriers and other energies differed by a mean 0.018 eV (under 2%), and by at most 0.05 eV but for two reaction energies (0.13 and 0.28 eV), whose searches probably found different products. The other 2 weren't compared. RPBE has no dispersion term, so can put a state that dispersion binds, as it does a large adsorbed molecule, far too high. The methods' agreement is therefore also counted without it. A value “on a cluster” is a hybrid's on the slab, corrected to the named method on a cluster that is cut from it, and so isn't independent of that hybrid's."], "members": [{"member": "H₂O", "r²SCAN+rVV10": 1.92, "HSE06-D3(BJ)": 2.17, "rev-vdW-DF2": 1.86, "RPBE": 2.05, "ωB97M-V on a cluster": 2.23}, {"member": "none", "r²SCAN+rVV10": 1.63, "HSE06-D3(BJ)": 1.82, "rev-vdW-DF2": 1.6, "RPBE": 1.76, "ωB97M-V on a cluster": 1.83}], "agreement": {"margin": 0.03, "all methods but RPBE and ωB97M-V on a cluster": {"on_each_member's_sign": {"agree": 2, "disagree": 0}, "on_each_pair's_order": {"agree": 1, "disagree": 0}}, "all methods": {"on_each_member's_sign": {"agree": 2, "disagree": 0}, "on_each_pair's_order": {"agree": 1, "disagree": 0}}, "HSE06-D3(BJ) against r²SCAN+rVV10": {"on_each_member's_sign": {"agree": 2, "disagree": 0}, "on_each_pair's_order": {"agree": 1, "disagree": 0}, "mean_difference": 0.22, "mean_absolute_difference_as_percent_of_the_mean_size": 12.4, "mean_absolute_difference_in_changes_between_members_as_percent_of_their_mean_size": 20.7}, "rev-vdW-DF2 against r²SCAN+rVV10": {"on_each_member's_sign": {"agree": 2, "disagree": 0}, "on_each_pair's_order": {"agree": 1, "disagree": 0}, "mean_difference": -0.045, "mean_absolute_difference_as_percent_of_the_mean_size": 2.5, "mean_absolute_difference_in_changes_between_members_as_percent_of_their_mean_size": 10.3}, "RPBE against r²SCAN+rVV10": {"on_each_member's_sign": {"agree": 2, "disagree": 0}, "on_each_pair's_order": {"agree": 1, "disagree": 0}, "mean_difference": 0.13, "mean_absolute_difference_as_percent_of_the_mean_size": 7.3, "mean_absolute_difference_in_changes_between_members_as_percent_of_their_mean_size": 0.0}, "ωB97M-V on a cluster against r²SCAN+rVV10": {"on_each_member's_sign": {"agree": 2, "disagree": 0}, "on_each_pair's_order": {"agree": 1, "disagree": 0}, "mean_difference": 0.255, "mean_absolute_difference_as_percent_of_the_mean_size": 14.4, "mean_absolute_difference_in_changes_between_members_as_percent_of_their_mean_size": 37.9}}}, {"quantity": "the saddle's energy from the gas, in eV", "methods_and_checks": ["Plane-wave PAW DFT on slabs in VASP 6.6.1, with no zero-point terms. A learned potential proposed the structures, r²SCAN+rVV10 converged them, and any other method is a single point on those. Where 17 saddles from the same search were set against experiments, mostly for small molecules on silicon and metals, r²SCAN+rVV10's energy from the gas was off by 0.38 eV on average (70% of their mean size), and too low in 16. Against seven measured activation energies of eliminations from silanes, halodisilanes and germanes in the gas, r²SCAN+rVV10 with zero-point terms was off by 0.18 eV on average (8%), and missed our mark on the changes between like reactions (0.28 eV off, or about 100% of their mean size). On those molecules ωB97M-V (7%) and CCSD(T) (5%) met our marks. The highest step of one atom's removal didn't predict the measured activation energies of eight whole etches of Si and SiO₂, and missed our mark. Three of those, all by halogens or their atoms, had a stage for which no path to a stable product was found, and the other five were off by 0.8 eV on average (about 80%). These checks, and any counts of repeated searches, are from calculations in our DFT code, another code. The quickest 26 of 28 steps that were searched afresh in both codes had the same sort of outcome, though in one a search found only a part of the path. Their r²SCAN+rVV10 barriers and other energies differed by a mean 0.018 eV (under 2%), and by at most 0.05 eV but for two reaction energies (0.13 and 0.28 eV), whose searches probably found different products. The other 2 weren't compared. RPBE has no dispersion term, so can put a state that dispersion binds, as it does a large adsorbed molecule, far too high. The methods' agreement is therefore also counted without it. A value “on a cluster” is a hybrid's on the slab, corrected to the named method on a cluster that is cut from it, and so isn't independent of that hybrid's."], "members": [{"member": "H₂O", "r²SCAN+rVV10": 0.47, "HSE06-D3(BJ)": 0.83, "rev-vdW-DF2": 0.48, "RPBE": 1.52, "ωB97M-V on a cluster": 0.92}, {"member": "none", "r²SCAN+rVV10": 0.92, "HSE06-D3(BJ)": 1.16, "rev-vdW-DF2": 0.9, "RPBE": 1.47, "ωB97M-V on a cluster": 1.19}], "agreement": {"margin": 0.03, "all methods but RPBE and ωB97M-V on a cluster": {"on_each_member's_sign": {"agree": 2, "disagree": 0}, "on_each_pair's_order": {"agree": 1, "disagree": 0}}, "all methods": {"on_each_member's_sign": {"agree": 2, "disagree": 0}, "on_each_pair's_order": {"agree": 0, "disagree": 1}}, "HSE06-D3(BJ) against r²SCAN+rVV10": {"on_each_member's_sign": {"agree": 2, "disagree": 0}, "on_each_pair's_order": {"agree": 1, "disagree": 0}, "mean_difference": 0.3, "mean_absolute_difference_as_percent_of_the_mean_size": 43.2, "mean_absolute_difference_in_changes_between_members_as_percent_of_their_mean_size": 26.7}, "rev-vdW-DF2 against r²SCAN+rVV10": {"on_each_member's_sign": {"agree": 2, "disagree": 0}, "on_each_pair's_order": {"agree": 1, "disagree": 0}, "mean_difference": -0.005, "mean_absolute_difference_as_percent_of_the_mean_size": 2.2, "mean_absolute_difference_in_changes_between_members_as_percent_of_their_mean_size": 6.7}, "RPBE against r²SCAN+rVV10": {"on_each_member's_sign": {"agree": 2, "disagree": 0}, "on_each_pair's_order": {"agree": 0, "disagree": 1}, "mean_difference": 0.8, "mean_absolute_difference_as_percent_of_the_mean_size": 115.1, "mean_absolute_difference_in_changes_between_members_as_percent_of_their_mean_size": 111.1}, "ωB97M-V on a cluster against r²SCAN+rVV10": {"on_each_member's_sign": {"agree": 2, "disagree": 0}, "on_each_pair's_order": {"agree": 1, "disagree": 0}, "mean_difference": 0.36, "mean_absolute_difference_as_percent_of_the_mean_size": 51.8, "mean_absolute_difference_in_changes_between_members_as_percent_of_their_mean_size": 40.0}}}, {"quantity": "the adsorption energy, in eV", "methods_and_checks": ["Plane-wave PAW DFT on slabs in VASP 6.6.1, with no zero-point terms. A learned potential proposed the structures, r²SCAN+rVV10 converged them, and any other method is a single point on those. Where 17 saddles from the same search were set against experiments, mostly for small molecules on silicon and metals, r²SCAN+rVV10's energy from the gas was off by 0.38 eV on average (70% of their mean size), and too low in 16. Against seven measured activation energies of eliminations from silanes, halodisilanes and germanes in the gas, r²SCAN+rVV10 with zero-point terms was off by 0.18 eV on average (8%), and missed our mark on the changes between like reactions (0.28 eV off, or about 100% of their mean size). On those molecules ωB97M-V (7%) and CCSD(T) (5%) met our marks. The highest step of one atom's removal didn't predict the measured activation energies of eight whole etches of Si and SiO₂, and missed our mark. Three of those, all by halogens or their atoms, had a stage for which no path to a stable product was found, and the other five were off by 0.8 eV on average (about 80%). These checks, and any counts of repeated searches, are from calculations in our DFT code, another code. The quickest 26 of 28 steps that were searched afresh in both codes had the same sort of outcome, though in one a search found only a part of the path. Their r²SCAN+rVV10 barriers and other energies differed by a mean 0.018 eV (under 2%), and by at most 0.05 eV but for two reaction energies (0.13 and 0.28 eV), whose searches probably found different products. The other 2 weren't compared. RPBE has no dispersion term, so can put a state that dispersion binds, as it does a large adsorbed molecule, far too high. The methods' agreement is therefore also counted without it. A value “on a cluster” is a hybrid's on the slab, corrected to the named method on a cluster that is cut from it, and so isn't independent of that hybrid's."], "members": [{"member": "H₂O", "r²SCAN+rVV10": -1.45, "HSE06-D3(BJ)": -1.33, "rev-vdW-DF2": -1.37, "RPBE": -0.53, "ωB97M-V on a cluster": -1.31}, {"member": "none", "r²SCAN+rVV10": -0.72, "HSE06-D3(BJ)": -0.66, "rev-vdW-DF2": -0.69, "RPBE": -0.29, "ωB97M-V on a cluster": -0.65}], "agreement": {"margin": 0.03, "all methods but RPBE and ωB97M-V on a cluster": {"on_each_member's_sign": {"agree": 2, "disagree": 0}, "on_each_pair's_order": {"agree": 1, "disagree": 0}}, "all methods": {"on_each_member's_sign": {"agree": 2, "disagree": 0}, "on_each_pair's_order": {"agree": 1, "disagree": 0}}, "HSE06-D3(BJ) against r²SCAN+rVV10": {"on_each_member's_sign": {"agree": 2, "disagree": 0}, "on_each_pair's_order": {"agree": 1, "disagree": 0}, "mean_difference": 0.09, "mean_absolute_difference_as_percent_of_the_mean_size": 8.3, "mean_absolute_difference_in_changes_between_members_as_percent_of_their_mean_size": 8.2}, "rev-vdW-DF2 against r²SCAN+rVV10": {"on_each_member's_sign": {"agree": 2, "disagree": 0}, "on_each_pair's_order": {"agree": 1, "disagree": 0}, "mean_difference": 0.055, "mean_absolute_difference_as_percent_of_the_mean_size": 5.1, "mean_absolute_difference_in_changes_between_members_as_percent_of_their_mean_size": 6.8}, "RPBE against r²SCAN+rVV10": {"on_each_member's_sign": {"agree": 2, "disagree": 0}, "on_each_pair's_order": {"agree": 1, "disagree": 0}, "mean_difference": 0.675, "mean_absolute_difference_as_percent_of_the_mean_size": 62.2, "mean_absolute_difference_in_changes_between_members_as_percent_of_their_mean_size": 67.1}, "ωB97M-V on a cluster against r²SCAN+rVV10": {"on_each_member's_sign": {"agree": 2, "disagree": 0}, "on_each_pair's_order": {"agree": 1, "disagree": 0}, "mean_difference": 0.105, "mean_absolute_difference_as_percent_of_the_mean_size": 9.7, "mean_absolute_difference_in_changes_between_members_as_percent_of_their_mean_size": 9.6}}}, {"quantity": "the reaction energy, in eV", "methods_and_checks": ["Plane-wave PAW DFT on slabs in VASP 6.6.1, with no zero-point terms. A learned potential proposed the structures, r²SCAN+rVV10 converged them, and any other method is a single point on those. Where 17 saddles from the same search were set against experiments, mostly for small molecules on silicon and metals, r²SCAN+rVV10's energy from the gas was off by 0.38 eV on average (70% of their mean size), and too low in 16. Against seven measured activation energies of eliminations from silanes, halodisilanes and germanes in the gas, r²SCAN+rVV10 with zero-point terms was off by 0.18 eV on average (8%), and missed our mark on the changes between like reactions (0.28 eV off, or about 100% of their mean size). On those molecules ωB97M-V (7%) and CCSD(T) (5%) met our marks. The highest step of one atom's removal didn't predict the measured activation energies of eight whole etches of Si and SiO₂, and missed our mark. Three of those, all by halogens or their atoms, had a stage for which no path to a stable product was found, and the other five were off by 0.8 eV on average (about 80%). These checks, and any counts of repeated searches, are from calculations in our DFT code, another code. The quickest 26 of 28 steps that were searched afresh in both codes had the same sort of outcome, though in one a search found only a part of the path. Their r²SCAN+rVV10 barriers and other energies differed by a mean 0.018 eV (under 2%), and by at most 0.05 eV but for two reaction energies (0.13 and 0.28 eV), whose searches probably found different products. The other 2 weren't compared. RPBE has no dispersion term, so can put a state that dispersion binds, as it does a large adsorbed molecule, far too high. The methods' agreement is therefore also counted without it. A value “on a cluster” is a hybrid's on the slab, corrected to the named method on a cluster that is cut from it, and so isn't independent of that hybrid's. A relay comes back unchanged, so it can't change this energy. Any differences here only show which forms of the surface and the product each case's search found."], "members": [{"member": "H₂O", "r²SCAN+rVV10": 0.14, "HSE06-D3(BJ)": 0.36, "rev-vdW-DF2": 0.2, "RPBE": 0.7, "ωB97M-V on a cluster": 0.27}, {"member": "none", "r²SCAN+rVV10": 0.14, "HSE06-D3(BJ)": 0.36, "rev-vdW-DF2": 0.2, "RPBE": 0.7, "ωB97M-V on a cluster": 0.28}], "agreement": {"margin": 0.03, "all methods but RPBE and ωB97M-V on a cluster": {"on_each_member's_sign": {"agree": 2, "disagree": 0}, "on_each_pair's_order": {"agree": 0, "disagree": 0, "too_close_to_tell": 1}}, "all methods": {"on_each_member's_sign": {"agree": 2, "disagree": 0}, "on_each_pair's_order": {"agree": 0, "disagree": 0, "too_close_to_tell": 1}}, "HSE06-D3(BJ) against r²SCAN+rVV10": {"on_each_member's_sign": {"agree": 2, "disagree": 0}, "on_each_pair's_order": {"agree": 0, "disagree": 0, "too_close_to_tell": 1}, "mean_difference": 0.22, "mean_absolute_difference_as_percent_of_the_mean_size": 157.1, "mean_absolute_difference_in_changes_between_members_as_percent_of_their_mean_size": null}, "rev-vdW-DF2 against r²SCAN+rVV10": {"on_each_member's_sign": {"agree": 2, "disagree": 0}, "on_each_pair's_order": {"agree": 0, "disagree": 0, "too_close_to_tell": 1}, "mean_difference": 0.06, "mean_absolute_difference_as_percent_of_the_mean_size": 42.9, "mean_absolute_difference_in_changes_between_members_as_percent_of_their_mean_size": null}, "RPBE against r²SCAN+rVV10": {"on_each_member's_sign": {"agree": 2, "disagree": 0}, "on_each_pair's_order": {"agree": 0, "disagree": 0, "too_close_to_tell": 1}, "mean_difference": 0.56, "mean_absolute_difference_as_percent_of_the_mean_size": 400.0, "mean_absolute_difference_in_changes_between_members_as_percent_of_their_mean_size": null}, "ωB97M-V on a cluster against r²SCAN+rVV10": {"on_each_member's_sign": {"agree": 2, "disagree": 0}, "on_each_pair's_order": {"agree": 0, "disagree": 0, "too_close_to_tell": 1}, "mean_difference": 0.135, "mean_absolute_difference_as_percent_of_the_mean_size": 96.4, "mean_absolute_difference_in_changes_between_members_as_percent_of_their_mean_size": null}}}]}